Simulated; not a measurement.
{"formula": "CuSO4", "space_group": "Pnma", "property": "the electronic and static permittivities, Born charges and optical vibrations at Γ", "method": {"name": "the dielectric response, starting from the crystal as relaxed in r²SCAN+D4", "program": "our DFT code", "run_in": "PBEsol+U", "as_run": ["Perturbation theory here doesn't take r²SCAN+D4 with spin, so the crystal was relaxed again in PBEsol+U, with a U of 7 eV on Cu. Its cell is then 1.5% larger, and its gap on the k-mesh is 1.71 eV."], "in_general": "Perturbation theory gives the electronic permittivity and Born charges, without dispersion corrections. Where it can't take the ground state's functional, the crystal is relaxed in another. Harmonic vibrations give the ions' part. Against measurements, r²SCAN's electronic permittivity was typically 5% off (HSE06's 2%), at worst 31% high or 66% low, and the top frequency 3%. Across 120 crystals, r²SCAN's static permittivity was typically 4% off below 20, and 21% above. Our DFT code gives the electrons' response and force constants. A repeat uses VASP. Our own scripts take slopes where VASP gives only forces or Berry phases, impose symmetry and sum rules, find the modes, and apply Gonze and Lee's formulas.", "caveats": ["In our tests on other crystals, without a U, PBEsol's electronic permittivity was typically 10% above measurement, and more at narrow gaps."]}, "notes": ["Our DFT code calculated the response to a field and the vibrations at Γ by perturbation theory in PBEsol+U, for the relaxed crystal, in its magnetic order."], "values": {"electronic_permittivity": 3.76, "static_permittivity": 8.6, "refractive_index": 1.939, "birefringence": 0.058, "lowest_optical_vibration_at_Γ_in_cm⁻¹": 63, "highest_vibration_at_Γ_without_the_longitudinal_shift_in_cm⁻¹": 1164, "highest_vibration_at_Γ_with_the_longitudinal_shift_in_cm⁻¹": 1248}, "structure": {"cell": {"a": 8.377, "b": 6.623, "c": 4.838}, "sites": [["Cu", "4a", 0, 0, 0], ["S", "4c", 0.1836, 0.25, 0.4504], ["O", "4c", 0.1327, 0.25, 0.7374], ["O", "4c", 0.3659, 0.25, 0.4319], ["O", "8d", 0.132, 0.064, 0.3103]], "relaxed_in": "r²SCAN+D4", "starting_structure": "a measured one from the Crystallography Open Database"}, "notes_on_the_results": {"notes": ["Perturbation theory here doesn't take r²SCAN+D4 with spin, so the crystal was relaxed again in PBEsol+U, with a U of 7 eV on Cu. Its cell is then 1.5% larger, and its gap on the k-mesh is 1.71 eV. In our tests on other crystals, without a U, PBEsol's electronic permittivity was typically 10% above measurement, and more at narrow gaps.", "Electronic permittivity ε∞, with the ions held: 3.84 along a, 3.82 along b and 3.62 along c, with a mean of 3.76. Well below the gap and above the vibrations, the mean gives a refractive index of 1.939, and the birefringence is 0.058.", "Born charges in e, as means over directions: Cu +2.38 (principal values +2.04, +2.41 and +2.69), S +4.09 (principal values +3.72, +3.91 and +4.65), O1 −1.58 (principal values −2.65, −1.17 and −0.91), O2 −1.74 (principal values −3.03, −1.40 and −0.77), O3 −1.58 (principal values −2.99, −0.92 and −0.84).", "Static permittivity, with the ions free and the cell held: 9.12 along a, 8.87 along b and 7.95 along c, with a mean of 8.65. Of the 4.89 that the ions add to the mean, 0.70 comes from the vibration at 130 cm⁻¹ (kinetic energy 59% Cu and 35% O), 0.67 from that at 68 cm⁻¹ (91% Cu) and 0.60 from that at 148 cm⁻¹ (78% Cu and 20% O). The polar vibrations' mean frequency, weighted by what each adds and taken over inverse squares, is 132 cm⁻¹.", "Optical vibrations at Γ, without the longitudinal shift, run from 63 to 1164 cm⁻¹, and number 69. The lowest one's kinetic energy is 95% Cu, and the highest one's 55% O and 45% S. With the field that a long polar wave brings, the highest frequency in any direction is 1248 cm⁻¹."]}, "run_times": {"this_calculation": ["Our DFT code, PBEsol+U single point, 4 runs (24 atoms, spin-polarised): from 9 s (24 k-points, light settings) to 28 s (36 k-points) on 4 vCPUs (AMD EPYC), summing to 68 s.", "Our DFT code, PBEsol+U single point (24 atoms, 144 k-points, spin-polarised): 37 s on 16 vCPUs (Intel Xeon).", "Our DFT code, PBEsol+U search for the lowest filling of the orbitals, 2 runs (24 atoms, 12 k-points, spin-polarised, light settings): 6 to 34 s each on 4 vCPUs (AMD EPYC).", "Our DFT code, PBEsol+U relaxation (24 atoms, 36 k-points, spin-polarised, 7 steps): 63 s on 16 vCPUs (Intel Xeon).", "Our DFT code, PBEsol+U single point with band energies, 3 runs (24 atoms, 144 k-points, spin-polarised): from 19 s (bands at 10 k-points) to 45 s (bands at 37 k-points) on 16 vCPUs, summing to 95 s.", "Our DFT code, PBEsol+U DFPT Γ-point phonons, permittivity and Born charges with their ground state (24 atoms, 60 k-points, 240-point k-mesh for the field's response in a reduced basis, spin-polarised): 62 min on 16 vCPUs (Intel Xeon).", "Together these used 18 vCPU-hours."]}}